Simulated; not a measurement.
{"material": "CuTe on GaAs(001)", "family": "metallic compounds on III–V and II–VI semiconductors", "design": {"semiconductor": "GaAs", "face": "(001)", "contact": "CuTe"}, "name": "CuTe on GaAs(001)", "semiconductor": "GaAs", "semiconductor_face": "(001)", "contact": "CuTe", "contact_structure": "relaxed from COD 1526237", "contact_space_group": "Pmmn", "spin": "none, so any magnetic order is left out", "terminating_element": null, "segregated_element": null, "method": "Periodic cells of alternating semiconductor and contact, each with two interfaces and its own orientation of the contact, which takes the strain. The learned potential PET-MAD chose each cell's endings and arrangement. Our DFT code then relaxed all but the semiconductor's middle in r²SCAN (with that build's own PAW datasets, at 480 eV). That build's own runs of the bulk crystals set its energies and levels against tables of the crystals' lattices, energies of formation and HSE06 band edges. Those tables and the comparison with measurements were made beforehand, with older builds of our DFT code. The potential searched the cell twice, on slabs with 6 and with 12 Å of the contact, and the first structure was kept unless the second was over 0.02 J/m² lower by that potential. A barrier joins r²SCAN's Fermi level to the bulk's HSE06 band edges through the electrostatic potential in that middle, with spin–orbit coupling in the valence edge. It and the interface energy are means of the cell's two interfaces. The interface energy is against the bulk semiconductor and the strained contact, whose strain energy is the learned potential's, at the chemical potentials given, which are in the middle of any range that is left free, and against the pure element for any added atoms. That with no reservoir has each cell at the potentials that favour it least, of those that the two crystals allow. A relaxation has settled once its forces are under 0.12 eV/Å and the next step promises under 0.03 eV, or once they are under 0.35 eV/Å and two steps have gained under 0.03 eV.", "check_against_measurements": {"summary": "This method failed its comparison with measurements on such contacts. Against 47 published barriers of cleanly laid contacts on III–V crystals, nearly all pure metals and two on an antimony-covered face, it was 0.30 eV off (root mean square), and 0.19 eV too low on average. The difference between two contacts on one crystal was 0.22 eV off, which is worse than the 0.17 eV of predicting none, though the difference between two semiconductors under one metal did beat that. These compounds, the ordered alloys and interface energies are unchecked. So these values are this method's, and aren't known to be a real contact's.", "properties": {}}, "notes": ["arsenic's chemical potential is against its layers as r²SCAN relaxed them, which lie much further apart than in grey arsenic", "every interface is clean and at 0 K; the search lets the outer 3 to 4 Å of each crystal mix, which for a reactive metal can take up most or all of the contact, as that may be only 11 Å thick", "the search is short and can miss the lowest arrangement, and the barriers have no image lowering or band bending", "the k-mesh is shifted to leave out the zone's centre, so states at a band's very edge aren't sampled; a negative barrier means that the Fermi level lies in the band, and its size is rough", "VASP supplied the band edges' small steps from the k-mesh to the true extrema, and the spin–orbit shift"], "caution": "Some of these results are doubtful; see the notes after them.", "electron_barrier_eV": 0.47, "hole_barrier_eV": 0.75, "hse06_band_gap_eV": 1.23, "interface_energy_J_per_m2": -0.01, "interface_energy_with_no_reservoir_J_per_m2": 0.34, "values_are": "means over the cells", "cells_without_a_result": 0, "barrier_standard_error_eV": 0.42, "barrier_standard_error_is": "from the difference between a cell's two interfaces", "chemical_potentials_against_the_elements_eV": {"Ga": -0.45, "As": -0.45, "Cu": -0.08, "Te": -0.08}, "cells": [{"contact_face": "(001)", "contact_strains_percent": [5.5, 0.6], "area_angstrom2": 96.5, "formula": "As54Cu28Ga61Te41", "electron_barrier_eV": 0.47, "hole_barrier_eV": 0.75, "interface_energy_J_per_m2": -0.01, "rough_electron_barriers_at_the_semiconductors_upper_and_lower_faces_from_the_field_in_its_middle_eV": [0.89, 0.06], "k_mesh": [4, 2, 1], "largest_force_eV_per_angstrom": 0.098, "relaxation_settled": true, "thickest_mixed_layer_angstrom": 1.4, "contact_atoms": 69, "contact_atoms_over_3.6_angstrom_from_the_semiconductors": 55, "structure_from_the_learned_potential": {"lattice_angstrom": [[-8.019, -0.0, 0.0], [-4.01, -12.029, 0.0], [-2.104, -2.219, 47.178]], "species": ["Te", "Te", "Te", "Te", "Te", "Te", "Te", "Ga", "Te", "Te", "Te", "Te", "Te", "Te", "Te", "Ga", "Ga", "Ga", "Ga", "Ga", "Ga", "As", "As", "As", "As", "As", "As", "Ga", "Ga", "Ga", "Ga", "Ga", "Ga", "As", "As", "As", "As", "As", "As", "Ga", "Ga", "Ga", "Ga", "Ga", "Ga", "As", "As", "As", "As", "As", "As", "Ga", "Ga", "Ga", "Ga", "Ga", "Ga", "As", "As", "As", "As", "As", "As", "Ga", "Ga", "Ga", "Ga", "Ga", "Ga", "As", "As", "As", "As", "As", "As", "Ga", "Ga", "Ga", "Ga", "Ga", "Ga", "As", "As", "As", "As", "As", "As", "Ga", "Ga", "Ga", "Ga", "Ga", "Ga", "As", "As", "As", "As", "As", "As", "Ga", "Ga", "Ga", "Ga", "Ga", "Ga", "As", "As", "As", "As", "As", "As", "Ga", "Ga", "Ga", "Ga", "Ga", "Ga", "As", "As", "As", "As", "As", "As", "Ga", "Ga", "Ga", "Ga", "Ga", "Ga", "Te", "Te", "Te", "Te", "Te", "Te", "Te", "Te", "Te", "Te", "Te", "Te", "Te", "Cu", "Cu", "Cu", "Cu", "Cu", "Cu", "Cu", "Cu", "Cu", "Cu", "Cu", "Cu", "Cu", "Cu", "Te", "Te", "Te", "Te", "Te", "Te", "Te", "Te", "Te", "Te", "Te", "Te", "Te", "Te", "Cu", "Cu", "Cu", "Cu", "Cu", "Cu", "Cu", "Cu", "Cu", "Cu", "Cu", "Cu", "Cu", "Cu"], "cartesian_positions_angstrom": [[-6.581, -3.894, -18.333], [-4.422, -7.607, -18.274], [-10.081, -10.917, -18.309], [-0.923, -0.626, -18.305], [-7.151, -9.24, -18.287], [-9.61, -5.842, -18.423], [-3.785, -2.236, -18.258], [-9.188, -5.988, -15.75], [-6.479, -6.041, -15.628], [-10.0, -8.282, -14.603], [-1.968, -3.726, -14.575], [-6.058, -8.644, -14.473], [-6.045, -3.363, -14.488], [-5.984, -0.15, -14.348], [-5.997, -11.958, -14.359], [-4.003, -8.08, -12.83], [-3.998, -3.938, -12.818], [-8.063, -8.154, -12.773], [-8.042, -3.881, -12.765], [-8.01, -0.009, -12.702], [-3.975, -0.018, -12.69], [-8.001, -6.019, -11.518], [-4.03, -6.013, -11.506], [-3.971, -10.019, -11.327], [-3.972, -2.019, -11.3], [-8.045, -10.06, -11.276], [-8.035, -1.98, -11.264], [-10.014, -6.014, -10.032], [-6.025, -6.019, -10.005], [-5.997, -10.013, -9.915], [-5.997, -2.022, -9.896], [-10.031, -10.028, -9.856], [-2.003, -2.01, -9.847], [-6.01, -7.995, -8.541], [-6.01, -4.047, -8.535], [-10.024, -7.981, -8.538], [-2.001, -4.057, -8.531], [-6.01, -12.014, -8.489], [-6.012, -0.017, -8.484], [-8.017, -8.001, -7.103], [-8.015, -4.035, -7.098], [-4.008, -7.999, -7.1], [-4.007, -4.035, -7.097], [-8.015, -12.024, -7.069], [-8.018, -0.004, -7.068], [-8.017, -6.019, -5.671], [-8.02, -2.023, -5.68], [-4.011, -6.018, -5.669], [-4.008, -2.02, -5.682], [-8.02, -10.009, -5.68], [-4.008, -10.012, -5.681], [-6.015, -10.024, -4.253], [-6.015, -6.015, -4.253], [-10.024, -10.024, -4.253], [-10.024, -6.015, -4.253], [-2.005, -2.005, -4.253], [-6.015, -2.005, -4.253], [-6.015, -8.019, -2.835], [-6.015, -4.01, -2.835], [-10.024, -8.019, -2.835], [-2.005, -4.01, -2.835], [-2.005, -0.0, -2.835], [-6.015, -0.0, -2.835], [-4.01, -12.029, -1.418], [-4.01, -8.019, -1.418], [-8.019, -12.029, -1.418], [-8.019, -8.019, -1.418], [-8.019, -4.01, -1.418], [-4.01, -4.01, -1.418], [-4.01, -10.024, 0.0], [-4.01, -6.015, 0.0], [-8.019, -10.024, 0.0], [-8.019, -6.015, 0.0], [-8.019, -2.005, 0.0], [-4.01, -2.005, 0.0], [-6.015, -2.005, 1.418], [-10.024, -10.024, 1.418], [-2.005, -2.005, 1.418], [-6.015, -10.024, 1.418], [-6.015, -6.015, 1.418], [-2.005, -6.015, 1.418], [-10.024, -12.029, 2.835], [-10.024, -8.019, 2.835], [-6.015, -12.029, 2.835], [-6.015, -8.019, 2.835], [-6.015, -4.01, 2.835], [-2.005, -4.01, 2.835], [-4.01, -4.01, 4.253], [-8.019, -12.029, 4.253], [-8.019, -4.01, 4.253], [-4.01, -12.029, 4.253], [-4.01, -8.019, 4.253], [-8.019, -8.019, 4.253], [-4.011, -2.006, 5.666], [-8.021, -10.025, 5.667], [-8.021, -2.005, 5.666], [-4.011, -10.025, 5.667], [-4.01, -6.014, 5.666], [-8.02, -6.015, 5.666], [-6.016, -2.004, 7.093], [-10.026, -10.021, 7.095], [-6.015, -6.012, 7.094], [-2.006, -2.003, 7.096], [-2.006, -6.01, 7.095], [-6.016, -10.023, 7.097], [-6.016, 0.0, 8.502], [-10.027, -8.016, 8.505], [-6.018, -8.017, 8.505], [-6.018, -4.008, 8.504], [-2.008, -0.0, 8.508], [-2.006, -4.008, 8.509], [-8.018, -0.001, 9.932], [-4.013, -8.013, 9.932], [-8.026, -12.026, 9.935], [-4.015, -4.003, 9.934], [-8.024, -8.013, 9.935], [-8.019, -4.007, 9.938], [-4.005, -10.023, 11.333], [-8.029, -10.02, 11.341], [-4.023, -6.009, 11.342], [-8.01, -2.004, 11.348], [-4.017, -2.001, 11.347], [-8.027, -6.012, 11.35], [-6.013, -10.019, 12.755], [-2.003, -2.005, 12.766], [-2.02, -6.008, 12.776], [-10.029, -10.018, 12.785], [-6.022, -6.01, 12.788], [-6.012, -2.007, 12.803], [-5.989, -12.024, 14.428], [-2.031, -4.004, 14.447], [-6.016, -8.03, 14.442], [-10.085, -8.009, 14.453], [-10.016, -12.019, 14.464], [-6.023, -4.016, 14.477], [-3.897, -10.56, 18.223], [-3.31, -5.418, 18.237], [-5.595, -1.972, 18.25], [-8.444, -3.679, 18.265], [-9.005, -8.854, 18.257], [-6.18, -7.107, 18.275], [-2.76, -0.268, 18.287], [-4.436, -3.691, 19.862], [-7.331, -5.406, 19.901], [-10.164, -7.127, 19.858], [-7.882, -10.562, 19.905], [-5.028, -8.849, 19.862], [-6.763, -0.252, 19.851], [-1.585, -1.977, 19.893], [-4.717, -6.259, 20.332], [-7.605, -7.99, 20.351], [-10.48, -9.712, 20.304], [-4.186, -1.122, 20.359], [-5.292, -11.415, 20.327], [-7.019, -2.83, 20.344], [-1.88, -4.554, 20.321], [-5.864, -4.544, 21.952], [-8.767, -6.271, 21.959], [-3.588, -7.991, 21.934], [-9.353, -11.423, 21.945], [-6.436, -9.699, 21.96], [-8.165, -1.1, 21.953], [-3.027, -2.85, 21.958], [-3.367, -5.494, 25.238], [-6.168, -7.105, 25.173], [-9.067, -8.837, 25.176], [-2.756, -0.287, 25.124], [-3.832, -10.513, 25.226], [-5.581, -1.948, 25.172], [-8.433, -3.65, 25.136], [-4.445, -3.671, 26.785], [-7.288, -5.349, 26.751], [-10.004, -7.047, 26.812], [-7.835, -10.552, 26.725], [-5.386, -9.034, 26.683], [-6.758, -0.262, 26.807], [-1.581, -1.97, 26.774], [-4.883, -6.21, 27.297], [-7.621, -7.966, 27.301], [-10.322, -9.737, 27.281], [-4.12, -1.109, 27.244], [-5.347, -11.504, 27.226], [-7.034, -2.806, 27.238], [-1.872, -4.477, 27.187]]}, "structure_relaxed_in_r2scan": {"lattice_angstrom": [[-8.019, 0.0, 0.0], [-4.01, -12.029, 0.0], [-2.076, -2.196, 47.198]], "species": ["Te", "Te", "Te", "Te", "Te", "Te", "Te", "Ga", "Te", "Te", "Te", "Te", "Te", "Te", "Te", "Ga", "Ga", "Ga", "Ga", "Ga", "Ga", "As", "As", "As", "As", "As", "As", "Ga", "Ga", "Ga", "Ga", "Ga", "Ga", "As", "As", "As", "As", "As", "As", "Ga", "Ga", "Ga", "Ga", "Ga", "Ga", "As", "As", "As", "As", "As", "As", "Ga", "Ga", "Ga", "Ga", "Ga", "Ga", "As", "As", "As", "As", "As", "As", "Ga", "Ga", "Ga", "Ga", "Ga", "Ga", "As", "As", "As", "As", "As", "As", "Ga", "Ga", "Ga", "Ga", "Ga", "Ga", "As", "As", "As", "As", "As", "As", "Ga", "Ga", "Ga", "Ga", "Ga", "Ga", "As", "As", "As", "As", "As", "As", "Ga", "Ga", "Ga", "Ga", "Ga", "Ga", "As", "As", "As", "As", "As", "As", "Ga", "Ga", "Ga", "Ga", "Ga", "Ga", "As", "As", "As", "As", "As", "As", "Ga", "Ga", "Ga", "Ga", "Ga", "Ga", "Te", "Te", "Te", "Te", "Te", "Te", "Te", "Te", "Te", "Te", "Te", "Te", "Te", "Cu", "Cu", "Cu", "Cu", "Cu", "Cu", "Cu", "Cu", "Cu", "Cu", "Cu", "Cu", "Cu", "Cu", "Te", "Te", "Te", "Te", "Te", "Te", "Te", "Te", "Te", "Te", "Te", "Te", "Te", "Te", "Cu", "Cu", "Cu", "Cu", "Cu", "Cu", "Cu", "Cu", "Cu", "Cu", "Cu", "Cu", "Cu", "Cu"], "cartesian_positions_angstrom": [[-6.597, -3.886, -18.322], [-4.452, -7.655, -18.283], [-10.085, -10.897, -18.327], [-1.038, -0.732, -18.294], [-7.096, -9.235, -18.275], [-9.715, -5.957, -18.4], [-3.725, -2.2, -18.238], [-9.196, -6.0, -15.781], [-6.481, -6.018, -15.71], [-9.985, -8.287, -14.567], [-1.96, -3.744, -14.558], [-6.041, -8.599, -14.435], [-6.038, -3.346, -14.47], [-5.995, -0.145, -14.344], [-6.008, -11.997, -14.372], [-3.995, -8.051, -12.825], [-3.998, -3.943, -12.823], [-8.04, -8.126, -12.767], [-8.03, -3.876, -12.765], [-8.03, -0.002, -12.716], [-3.973, -0.008, -12.704], [-7.995, -6.003, -11.496], [-4.023, -6.001, -11.478], [-3.972, -10.009, -11.336], [-3.971, -2.013, -11.308], [-8.043, -10.05, -11.279], [-8.037, -1.968, -11.263], [-10.009, -6.004, -10.026], [-6.02, -6.011, -9.998], [-5.996, -10.011, -9.926], [-5.996, -2.015, -9.907], [-10.033, -10.025, -9.87], [-2.007, -2.008, -9.855], [-6.01, -7.994, -8.542], [-6.01, -4.036, -8.532], [-10.023, -7.978, -8.541], [-2.001, -4.049, -8.525], [-6.01, -12.01, -8.493], [-6.011, -0.012, -8.489], [-8.017, -8.0, -7.107], [-8.015, -4.031, -7.097], [-4.007, -7.998, -7.103], [-4.008, -4.031, -7.096], [-8.015, -12.021, -7.072], [-8.017, -0.004, -7.071], [-8.017, -6.018, -5.675], [-8.02, -2.02, -5.684], [-4.011, -6.016, -5.672], [-4.007, -2.014, -5.688], [-8.02, -10.007, -5.685], [-4.007, -10.011, -5.689], [-6.015, -10.024, -4.253], [-6.015, -6.015, -4.253], [-10.024, -10.024, -4.253], [-10.024, -6.015, -4.253], [-2.005, -2.005, -4.253], [-6.015, -2.005, -4.253], [-6.015, -8.019, -2.835], [-6.015, -4.01, -2.835], [-10.024, -8.019, -2.835], [-2.005, -4.01, -2.835], [-2.005, 0.0, -2.835], [-6.015, 0.0, -2.835], [-4.01, -12.029, -1.418], [-4.01, -8.019, -1.418], [-8.019, -12.029, -1.418], [-8.019, -8.019, -1.418], [-8.019, -4.01, -1.418], [-4.01, -4.01, -1.418], [-4.01, -10.024, 0.0], [-4.01, -6.015, 0.0], [-8.019, -10.024, 0.0], [-8.019, -6.015, 0.0], [-8.019, -2.005, 0.0], [-4.01, -2.005, 0.0], [-6.015, -2.005, 1.418], [-10.024, -10.024, 1.418], [-2.005, -2.005, 1.418], [-6.015, -10.024, 1.418], [-6.015, -6.015, 1.418], [-2.005, -6.015, 1.418], [-10.024, -12.029, 2.835], [-10.024, -8.019, 2.835], [-6.015, -12.029, 2.835], [-6.015, -8.019, 2.835], [-6.015, -4.01, 2.835], [-2.005, -4.01, 2.835], [-4.01, -4.01, 4.253], [-8.019, -12.029, 4.253], [-8.019, -4.01, 4.253], [-4.01, -12.029, 4.253], [-4.01, -8.019, 4.253], [-8.019, -8.019, 4.253], [-4.01, -2.005, 5.661], [-8.02, -10.024, 5.661], [-8.022, -2.004, 5.661], [-4.011, -10.024, 5.662], [-4.01, -6.014, 5.661], [-8.02, -6.014, 5.66], [-6.016, -2.006, 7.086], [-10.025, -10.022, 7.089], [-6.015, -6.015, 7.089], [-2.006, -2.004, 7.092], [-2.005, -6.01, 7.09], [-6.016, -10.026, 7.092], [-6.015, -0.001, 8.49], [-10.024, -8.015, 8.493], [-6.018, -8.019, 8.497], [-6.018, -4.01, 8.493], [-2.007, -0.001, 8.502], [-2.005, -4.007, 8.501], [-8.015, -0.006, 9.922], [-4.01, -8.016, 9.919], [-8.027, -12.028, 9.927], [-4.015, -4.004, 9.923], [-8.023, -8.016, 9.928], [-8.017, -4.011, 9.929], [-4.002, -10.026, 11.316], [-8.026, -10.021, 11.334], [-4.021, -6.01, 11.323], [-8.009, -2.008, 11.336], [-4.016, -2.001, 11.335], [-8.026, -6.014, 11.342], [-6.006, -10.026, 12.74], [-2.003, -2.004, 12.755], [-2.024, -6.007, 12.763], [-10.032, -10.024, 12.773], [-6.017, -6.012, 12.772], [-6.011, -2.006, 12.79], [-5.973, -12.023, 14.403], [-2.045, -4.001, 14.421], [-5.978, -8.035, 14.41], [-10.101, -8.01, 14.423], [-10.03, -12.022, 14.444], [-6.0, -4.018, 14.448], [-3.896, -10.556, 18.238], [-3.314, -5.424, 18.246], [-5.591, -1.968, 18.258], [-8.448, -3.68, 18.269], [-9.006, -8.862, 18.266], [-6.183, -7.1, 18.278], [-2.756, -0.269, 18.289], [-4.437, -3.689, 19.845], [-7.334, -5.401, 19.89], [-10.164, -7.129, 19.845], [-7.879, -10.564, 19.893], [-5.038, -8.847, 19.848], [-6.764, -0.251, 19.838], [-1.584, -1.976, 19.886], [-4.731, -6.263, 20.338], [-7.604, -7.984, 20.357], [-10.475, -9.706, 20.311], [-4.175, -1.115, 20.363], [-5.306, -11.423, 20.336], [-7.024, -2.826, 20.342], [-1.881, -4.552, 20.325], [-5.86, -4.534, 21.94], [-8.771, -6.268, 21.946], [-3.595, -7.994, 21.921], [-9.354, -11.424, 21.935], [-6.436, -9.697, 21.951], [-8.157, -1.094, 21.944], [-3.038, -2.858, 21.947], [-3.381, -5.552, 25.301], [-6.194, -7.081, 25.218], [-9.05, -8.788, 25.227], [-2.779, -0.347, 25.158], [-3.786, -10.505, 25.298], [-5.565, -1.92, 25.216], [-8.432, -3.636, 25.214], [-4.47, -3.698, 26.748], [-7.238, -5.301, 26.794], [-10.07, -7.09, 26.915], [-7.809, -10.536, 26.687], [-5.489, -9.093, 26.595], [-6.704, -0.221, 26.854], [-1.599, -1.99, 26.828], [-4.884, -6.267, 27.37], [-7.628, -7.936, 27.357], [-10.257, -9.692, 27.348], [-4.095, -1.117, 27.295], [-5.367, -11.524, 27.231], [-7.015, -2.773, 27.285], [-1.902, -4.507, 27.218]]}}], "notes_on_the_results": {"notes": ["at electron barriers under 0.23 eV the Fermi level is inside r²SCAN's own conduction band, whose electrons may hold the barrier up", "a negative interface energy may mean that the two crystals gain by reacting, or may come from where a free chemical potential was put in its range. The barrier is that of the arrangements found, and another search could give a different one", "the search could add or remove atoms at the chemical potentials given, as if from a reservoir, and the interface energy includes what that gained; had the two crystals been their only source, with pure elements left over, the same cells would give 0.34 J/m², or less if those elements reacted in turn", "the learned potential has this contact's own cell up to 4% from r²SCAN's, so its choice of cells, and the strain energy that the interface energy rests on, are less sure", "the calculated gap is 0.2 to 0.4 eV narrower than the measured one"]}, "run_times": ["structure search with the learned potential PET-MAD, 2 runs (151 to 174 atoms): 665 to 676 s each on 16 vCPUs (AMD EPYC).", "structure search with the learned potential PET-MAD, 2 runs (171 to 184 atoms): 824 to 1,010 s each on 16 vCPUs (AMD EPYC).", "r²SCAN relaxation of a contact's cell in our DFT code (184 atoms): 178 s on 32 vCPUs (AMD EPYC).", "r²SCAN single point of a contact's cell in our DFT code (184 atoms): 118 s on 32 vCPUs (AMD EPYC).", "r²SCAN single point of the bulk semiconductor in our DFT code (2 atoms): 6 s on 16 vCPUs (Intel Xeon).", "r²SCAN single points of the bulk references in our DFT code, 5 runs (1 to 4 atoms): 4 to 28 s each on 8 vCPUs (AMD EPYC, Intel Xeon).", "r²SCAN single points of the bulk references in our DFT code (3 atoms): 6 s on 16 vCPUs (AMD EPYC)."]}